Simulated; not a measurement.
{"formula": "YP", "space_group": "Fm-3m", "property": "surface energy and work function", "of": {"face": "(1 1 1)", "termination": "half a plane of P, with Y at 1.64 Å beneath it as cut"}, "method": {"name": "r²SCAN on a slab", "program": "dft", "known_error": "In our r²SCAN tests, work functions were 0.2 eV too low on average and up to 0.7 (37 faces of 16 crystals), and five elements' mean surface energies within 21% of measurement; compounds' are untested."}, "notes": ["The surface stress is rough: in our test on one face of a metal, it went from 0.8 to 1.9 N/m with the mesh and the thickness.", "The cut leaves half of one plane on each side, and a face that ends in a whole plane can have very different values.", "The cut breaks 21.5 Y–P (2.84 Å) bonds per nm², for the two new faces together.", "The slab is bare and stoichiometric. A learned potential (PET-OMat) chose its cut and starting positions, from which r²SCAN relaxed it. A reconstruction may have been missed, and no other thickness was tried."], "structure": {"cell": {"a": 5.683}, "sites": [["Y", "4a", 0, 0, 0], ["P", "4b", 0.5, 0.5, 0.5]], "relaxed_in": "r²SCAN", "starting_structure": "a measured one from the Crystallography Open Database", "slab": {"atoms": 20, "thickness_A": 16.4, "surface_cell": {"a": 4.02, "b": 6.96, "gamma": 90.0}}}, "values": {"surface_energy_J_per_m2": 2.04, "work_function_eV": 5.38, "tensile_surface_stress_averaged_over_directions_N_per_m": -0.9, "outer_atoms_move_out_from_slab_middle_A": {"P": -0.2}}, "ground_state": {"method": "r²SCAN", "program": "dft", "energy_above_hull_meV_per_atom": 0, "magnetic_order": "none"}, "notes_on_the_results": {"notes": ["Another cut of this face gives 2.03 J/m²."]}, "run_times": {"this_property": ["The learned potential PET-OMat, first guess at the structure, which DFT may not use (2 atoms): 9 s on 4 vCPUs (AMD EPYC).", "The learned potential PET-OMat, screening and relaxations of candidate slabs, 3 runs (at most 112 atoms): from 20 s (1 face) to 33 s (7 faces) on 16 vCPUs, summing to 77 s.", "r²SCAN relaxation in a fixed cell, 5 runs (cell with vacuum): from 7 s (12 atoms, 81 k-points, 4 steps) to 25 s (32 atoms, 35 k-points, 4 steps) on 16 vCPUs (AMD EPYC), summing to 87 s.", "r²SCAN single point, 5 runs: from 20 s (2 atoms, 4,508 k-points) to 44 s (4 atoms, 2,240 k-points) on 4 vCPUs (AMD EPYC), summing to 2.8 min.", "r²SCAN single point, 4 runs (cell with vacuum): from 17 s (20 atoms, 112 k-points) to 36 s (32 atoms, 70 k-points) on 16 vCPUs (AMD EPYC), summing to 90 s.", "r²SCAN single point with band energies (32 atoms, 70 k-points, bands at 22 k-points, cell with vacuum): 33 s on 16 vCPUs (AMD EPYC).", "Together these used 88 vCPU-minutes.", "These runs were for 5 cuts of its faces together."]}}